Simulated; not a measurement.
{"formula": "YPd4CuZn2", "space_group": "R-3m", "property": "plasma frequency and Fermi velocity", "method": {"name": "r²SCAN", "program": "The DFT code and BoltzTraP2 26.3.1", "known_error": "In our tests on 28 metals, its plasma frequencies missed the measured ones by 13% in the median and were mostly too high, most of all in the magnets Fe and FeSn, at 1.7 and 2.6 times the measured."}, "notes": ["BoltzTraP2 interpolated the bands from 3818 irreducible k-points. The sums over the Fermi surface are at 300 K, without spin–orbit coupling. The plasma frequency is Drude's, unscreened. All electrons are taken to have one mean free path λ, which isn't calculated. Correlations that make electrons heavier are left out."], "values": {"plasma_frequency_eV": 4.95, "rms_fermi_velocity_1e5_m_per_s": 5.94, "resistivity_times_mean_free_path_1e-16_ohm_m2": 12.5, "lowest_plasma_frequency_eV": 3.84, "highest_plasma_frequency_eV": 5.42, "resistivity_times_mean_free_path_along_best_axis_1e-16_ohm_m2": 10.7, "resistivity_times_mean_free_path_along_worst_axis_1e-16_ohm_m2": 19.2}, "structure": {"cell": {"a": 4.316, "c": 23.608}, "sites": [["Y", "3a", 0, 0, 0], ["Pd", "6c", 0, 0, 0.1271], ["Pd", "6c", 0, 0, 0.3945], ["Cu", "3b", 0, 0, 0.5], ["Zn", "6c", 0, 0, 0.2397]], "relaxed_in": "r²SCAN", "starting_structure": "a calculated one from the Alexandria database"}, "ground_state": {"method": "r²SCAN", "program": "dft", "energy_above_hull_meV_per_atom": 94, "magnetic_order": "none"}, "notes_on_the_results": {"notes": ["The plasma frequency is 5.42 eV in the ab plane and 3.84 along c, with a root mean square of 4.95. On their own k-mesh, these sums have 0.42 states per eV and atom at the Fermi level.", "The resistivity times λ is 10.7 × 10⁻¹⁶ Ω m² in the ab plane and 19.2 along c, with a harmonic mean of 12.5."]}, "run_times": {"this_property": ["r²SCAN single point with band energies, 2 runs (8 atoms, 392 k-points): 21 s (bands at 169 k-points) and 32 s (bands at 66 k-points) on 4 vCPUs (Intel Xeon).", "r²SCAN single point with band energies, 9 runs (8 atoms, 392 k-points): from 8 s (bands at 438 k-points) to 42 s (bands at 1,248 k-points) on 16 vCPUs, summing to 2.8 min.", "BoltzTraP2, band interpolation and Boltzmann transport, 4 runs (8 atoms, 5 bands): from 7 s (66 irreducible k-points) to 14 s (1,248 irreducible k-points) on 4 vCPUs (AMD EPYC), summing to 37 s.", "BoltzTraP2, band interpolation and Boltzmann transport (8 atoms, 5 bands, 3,818 irreducible k-points): 59 s on 32 vCPUs (AMD EPYC).", "Together these used 82 vCPU-minutes."]}}